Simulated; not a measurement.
{"subject": "Diffusion of one Co adatom on Mo(110) under 1.5% of biaxial compression", "series": ["Adatoms on Mo(110) under 1.5% of biaxial compression, in which the adatom changes", "Co adatoms on Mo(110), under strain, in which the biaxial strain changes"], "substrate": "The cell has Mo₆₄ and one adatom, in 10.73 × 10.73 Å at 109°, and is 22.2 Å high. It was cut from the bcc crystal (a = 3.143 Å in r²SCAN+rVV10), with close-packed rows along x, and its lowest 32 atoms are held. The clean slab was relaxed in each semilocal method, also from one random shake, which found nothing lower by over 0.02 eV. No other reconstruction was tried, whatever the real face does.", "method": {"r²SCAN+rVV10": "Plane-wave PAW in the DFT code, with a cutoff of 510 eV (the middle of a smooth one), 3 × 3 k-points centred on Γ, Gaussian smearing of 0.15 eV extrapolated to zero, and a dipole correction. Spin is collinear, with a free moment. Each site and saddle is converged to 0.03 eV/Å on DFT's own forces, and each saddle's DFT curvature along its path is negative or nearly zero, unless a doubt says otherwise. Forces had an SCF tolerance of 1e-6 eV an atom, which is looser than the default. Each energy had the default, and the program's search for lower electronic states.", "PBEsol": "Converged in the same way at its own lattice constant (-0.4%), with a cutoff of 420 eV. Its points began at r²SCAN+rVV10's, and it had no search of its own for other sites or paths.", "RPBE": "Converged in the same way at its own lattice constant (+1.0%), with a cutoff of 420 eV. Its points began at r²SCAN+rVV10's, and it had no search of its own for other sites or paths.", "search": "The learned potential PET-OMat-S v1.0.0, corrected to this case's 11 r²SCAN+rVV10 points, proposed the structures. From 6 unlike places it found 1 site and traced 2 paths between sites, and 2 exchanges with one surface atom, of which DFT followed the lowest if it came within about 0.6 eV of the hops. Every energy here is DFT's, but which sites a saddle joins, and the stability of each point in other directions, rest on that corrected potential. An exchange that DFT didn't follow can still end far below the adatom's lowest site.", "left_out": "The energies have no zero-point or thermal part, and no spin–orbit coupling. The cell is neutral, and the surface has no defects but those named."}, "known_errors": ["No measurement on a strained, capped, alloyed or partly covered metal was compared. Against 87 measured barriers on flat faces, mostly of metals, r²SCAN+rVV10's median error is 26% (0.08 eV), more often too high than too low, which misses our mark of 20%. Between cases that share an adatom or a substrate and differ by over 0.1 eV, it has the right order in 169 of 186 pairs, with a mean error of 47% of the mean difference. The measurements have errors too, and those of different laboratories sometimes differ severalfold. On the 67 that all three have, the median errors are 25% in r²SCAN+rVV10, 26% in PBEsol and 19% in RPBE.", "Against 26 measured adsorption energies of metal atoms, nearly all on metals, r²SCAN+rVV10's median error is 26% (0.53 eV; always guessing the measured median gives 15%), and it binds too strongly in 21. That misses our mark of 10%.", "A harder search from other starts, begun on another potential, was made for 24 random cases of this sort. It changed none of 31 barriers by over 0.03 eV, and 2 more had a value in only one of the searches. Rearranged structures are only met by chance, and it met one over 0.1 eV below the usual search's lowest in 1 of those cases. In one its lowest site was 1.6 eV (20%) higher.", "In 15 random cases on flat metals, two more layers with a finer k-mesh and more vacuum changed barriers by a mean of 0.01 eV (2% of their mean size) and at most 0.03 eV, and adsorption energies by a mean of 0.04 eV (1% or less of their mean size) and at most 0.14 eV. In 1 case the larger cell gave no barrier. In one more the two cells' lowest sites were unlike structures, 2.8 eV apart.", "In 11 random cases on flat metals, a wider cell changed barriers by a mean of 0.01 eV (3% of their mean size) and at most 0.07 eV, and adsorption energies by a mean of 0.04 eV (1% of their mean size) and at most 0.11 eV. In one more the two cells' lowest sites were unlike structures, 1.1 eV apart."], "meanings": "An adsorption energy is from the clean slab and the free atom, and is negative where the atom binds. A barrier for hopping is the highest saddle on the lowest route that was found from the adatom's lowest site to a copy of it, less that site's energy. A structure counts as rearranged, and not as a site, if an atom of the slab has left its place, or if the adatom lies over 2 Å below where it would touch the slab from above (by covalent radii).", "energies_eV": {"barrier for hopping, in the easiest direction": {"r²SCAN+rVV10": 0.371, "PBEsol": 0.55, "RPBE": 0.447}, "adsorption energy": {"r²SCAN+rVV10": -4.217, "PBEsol": -5.233, "RPBE": -3.943}}, "agreement_between_methods": ["The barrier for hopping spans 0.179 eV among these 3 methods, or 39% of their mean size.", "The adsorption energy spans 1.290 eV among these 3 methods, or 29% of their mean size.", "They agree on the sign of each energy that more than one of them gives."], "rates_per_second": {"about": "At 25, 100, 250 and 400 °C, for crossing one copy of that saddle from the site that its barrier counts from, by transition-state theory with no tunnelling or recrossing. Every method takes r²SCAN+rVV10's prefactors, which treat the adatom alone, on a held slab, as a quantum harmonic oscillator. The prefactors haven't been checked against measurements, and an error of 0.1 eV in a barrier changes a rate 49-fold at 25 °C and 5.6-fold at 400 °C.", "hopping, in the easiest direction": {"prefactor": "2.6e12, 2.6e12, 2.6e12, 2.6e12 (from vibrations of 2.0, 4.1 and 5.8 THz at the site, and 3.5 and 5.2 THz across the saddle)", "r²SCAN+rVV10": "1.4e6, 2.5e7, 6.9e8, 4.3e9", "PBEsol": "1.3e3, 9.7e4, 1.3e7, 2.0e8", "RPBE": "7.3e4, 2.4e6, 1.3e8, 1.2e9", "fastest_over_slowest": "1.1e3, 2.6e2, 53, 22"}}, "routes_in_r²SCAN+rVV10": {"barrier for hopping, in the easiest direction": "Routes of this height span the whole plane. On the corrected potential one of them has 1 move, of 2.7 Å, and advances by (2.7, 0.0) Å."}, "sites_and_saddles_in_r²SCAN+rVV10": {"lowest site": {"place": "a long bridge (the lattice's own site)", "nearest_neighbours_A": "2 Mo at 2.39, 2 Mo at 2.77", "height_over_the_clean_slab's_outermost_atom_A": 1.8, "most_displaced_atom_of_the_slab": "Mo, by 0.07 Å", "adatom's_Bader_charge_e": -0.25, "adatom's_Hirshfeld_moment_muB": 1.97, "cell's_moment_muB": 1.75, "change_in_the_work_function_eV": -0.26, "atoms_around_the_adatom_A": "Co 0.00 0.00 0.00; Mo -0.92 -1.30 -1.79; Mo 0.92 1.30 -1.79; Mo -1.76 1.25 -1.73; Mo 1.76 -1.25 -1.73; Mo 0.00 0.00 -3.97; Mo 0.01 -3.80 -1.79; Mo 3.59 1.26 -1.79; Mo -3.58 -1.26 -1.79; Mo -0.01 3.80 -1.79"}, "saddle of the hop": {"energy_over_the_lowest_site_eV": 0.371, "place": "a short bridge", "nearest_neighbours_A": "2 Mo at 2.41", "height_over_the_clean_slab's_outermost_atom_A": 1.95, "most_displaced_atom_of_the_slab": "Mo, by 0.06 Å", "adatom's_Bader_charge_e": -0.14, "adatom's_Hirshfeld_moment_muB": 2.03, "cell's_moment_muB": 2.02, "change_in_the_work_function_eV": -0.34, "adatom's_rough_share_of_the_motion_along_the_path": 0.99, "atoms_around_the_adatom_A": "Co 0.00 0.00 0.00; Mo 0.48 -1.31 -1.96; Mo -0.46 1.32 -1.96; Mo -2.20 -1.23 -1.90; Mo 2.21 1.24 -1.90; Mo -3.13 1.27 -1.92; Mo 3.14 -1.27 -1.92"}}, "clean_surface": {"work_function_eV": {"r²SCAN+rVV10": 4.82, "PBEsol": 4.78, "RPBE": 4.5}, "top_layer's_d_band_centre_from_the_Fermi_level_eV": {"r²SCAN+rVV10": {"Mo": -0.24}}}, "free_atom": {"moment_muB": {"r²SCAN+rVV10": 3.0, "PBEsol": 3.0, "RPBE": 3.0}}, "notes_on_the_results": {"doubts": ["The methods give the adatom unlike spins at its lowest site, with 2.0 μB in r²SCAN+rVV10, 0.3 μB in PBEsol and 1.2 μB in RPBE."]}, "run_times": ["r²SCAN+rVV10 relaxation of a bulk metal in the DFT code (1 atoms): 9 s on 8 vCPUs (AMD EPYC).", "r²SCAN+rVV10 relaxation of a clean slab (64 atoms): 350 s on 16 vCPUs (AMD EPYC).", "search for sites and paths on the learned potential PET-OMat-S v1.0.0 (65 atoms): 70 s on 8 vCPUs (AMD EPYC).", "r²SCAN+rVV10 single points that steer the search in the DFT code, 2 runs (65 atoms): 259 to 280 s each on 16 vCPUs (AMD EPYC).", "search for sites and paths on the learned potential PET-OMat-S v1.0.0, corrected to the DFT points so far, 2 runs (65 atoms): 125 to 199 s each on 8 vCPUs (Intel Xeon).", "r²SCAN+rVV10 points that settle a minimum, and its search for lower states, in the DFT code (65 atoms): 1,545 s on 16 vCPUs (Intel Xeon Platinum 8488C).", "r²SCAN+rVV10 points that settle a saddle, and its search for lower states, in the DFT code (65 atoms): 1,684 s on 16 vCPUs (Intel Xeon).", "r²SCAN+rVV10 single point of a clean slab, with the search for lower states, in the DFT code (64 atoms): 706 s on 16 vCPUs (Intel Xeon).", "r²SCAN+rVV10 states of a free atom in the DFT code (1 atoms): 152 s on 8 vCPUs (AMD EPYC).", "r²SCAN+rVV10 single points for the adatom's vibrations in the DFT code, 2 runs (65 atoms): 2,696 to 3,135 s each on 16 vCPUs (Intel Xeon).", "PBEsol relaxation of a bulk metal in the DFT code (1 atoms): 7 s on 8 vCPUs (AMD EPYC).", "PBEsol relaxation of a clean slab, 2 runs (64 atoms): 42 to 291 s each on 16 vCPUs (AMD EPYC, Intel Xeon).", "PBEsol single point of a clean slab, with the search for lower states, in the DFT code (64 atoms): 286 s on 16 vCPUs (AMD EPYC).", "PBEsol states of a free atom in the DFT code (1 atoms): 26 s on 8 vCPUs (AMD EPYC).", "PBEsol points that settle a minimum, and its search for lower states, in the DFT code (65 atoms): 603 s on 16 vCPUs (AMD EPYC 9755).", "PBEsol points that settle a saddle, and its search for lower states, in the DFT code (65 atoms): 562 s on 16 vCPUs (Intel Xeon 6975P-C).", "RPBE relaxation of a bulk metal in the DFT code (1 atoms): 7 s on 8 vCPUs (AMD EPYC).", "RPBE relaxation of a clean slab, 2 runs (64 atoms): 47 to 300 s each on 16 vCPUs (AMD EPYC, Intel Xeon).", "RPBE single point of a clean slab, with the search for lower states, in the DFT code (64 atoms): 349 s on 16 vCPUs (AMD EPYC).", "RPBE states of a free atom in the DFT code (1 atoms): 30 s on 8 vCPUs (AMD EPYC).", "RPBE points that settle a minimum, and its search for lower states, in the DFT code (65 atoms): 1,066 s on 16 vCPUs (Intel Xeon).", "RPBE points that settle a saddle, and its search for lower states, in the DFT code (65 atoms): 320 s on 16 vCPUs (AMD EPYC)."]}